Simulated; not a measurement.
{"formula": "Ba4Sr5Zn2", "space_group": "P2/m", "property": "orbital make-up of the electronic states", "method": {"name": "r²SCAN, with Löwdin's projections of the states", "program": "our DFT code", "known_error": "In our tests on 61 crystals, our DFT code and VASP agreed within 0.05 eV on a centre and 1 point on a share nine times in ten, but another choice of orbitals often changes a share by 10 to 60% of itself, and typically moves a centre by 0.1 eV, or by 0.3 for an early metal's d and 0.7 for a metal's p."}, "notes": ["Our DFT code projects the states on free atoms' orbitals, made orthogonal by Löwdin's method, and our own script averages over energy, so counts and shares are approximate.", "A shell's centre is the mean energy of the middle 80% of its filled states, over all its element's atoms, and its marks are the means around their 10% and 90% points. Its count includes its share of the bonds, so a formally empty shell has one too.", "In our tests against measurement (in arXiv:1505.05245 and arXiv:2007.11150), r²SCAN put the d states of Zn and Cd 1.6 to 3.2 eV too high.", "Energies are from the Fermi level, and states are counted down to −17 eV. A shell may have gaps between its marks, so its centre is a mean and needn't be a level. Weight in a distant band can pull a mark far out, and the centre too.", "Densities of states are of both spins, and are converged to about 5%, except beside narrow peaks and in dips. Those at the Fermi level are averaged over about 0.1 eV, so beside a steep edge they take in its tail.", "The rest of the states lies in shells that aren't named, such as most elements' outer s, or in no orbital, as between the atoms. Most metals' empty p shells aren't projected on, so their neighbours' counts and shares take in part of that weight.", "The empty d shells of Ba and Sr are projected on for the shares, and not for the counts.", "The d shells of Ba and Sr are wide enough to take in part of the neighbours' states, so their weight at the Fermi level can be too high.", "These states are calculated without spin–orbit coupling, which would split Ba 5p.", "The remaining notes are on the crystal's structure and ground state.", "r²SCAN can give a metal moments that are too large, or that the real one lacks, and can choose the wrong order."], "caution": "The crystal's structure or ground state is in some doubt; see the notes after the results.", "values": {"filled_shells": {"Ba 5p": {"electrons_per_atom": 6.0, "centre_eV": -14.38, "lower_mark_eV": -14.6, "upper_mark_eV": -14.2}, "Zn 3d": {"electrons_per_atom": 10.0, "centre_eV": -7.29, "lower_mark_eV": -7.4, "upper_mark_eV": -7.2}}, "mean_states_per_eV_per_atom_in_ranges_from_the_fermi_level": {"−1.5 to 0 eV": 0.81, "−0.3 to 0 eV": 0.98, "0 to 0.3 eV": 1.03, "0 to 1.5 eV": 1.46}, "shares_at_the_fermi_level_percent": {"Ba 5d": 39, "Sr 4d": 34, "the rest": 27}}, "structure": {"cell": {"a": 10.316, "b": 4.306, "c": 13.088, "beta": 99.74}, "sites": [["Ba", "2m", 0.3237, 0, 0.1854], ["Ba", "2m", 0.3305, 0, 0.5739], ["Sr", "1b", 0, 0.5, 0], ["Sr", "2n", 0.0425, 0.5, 0.3387], ["Sr", "2n", 0.3317, 0.5, 0.8784], ["Zn", "2n", 0.405, 0.5, 0.3906]], "relaxed_in": "r²SCAN", "starting_structure": "a calculated one from the Alexandria database"}, "ground_state": {"method": "r²SCAN", "program": "our DFT code", "energy_above_hull_meV_per_atom": 59, "magnetic_order": "ferromagnetic", "kind_of_order_is_decided_in_this_method": false}, "notes_on_the_results": {"notes": ["Within 1.5 eV of the Fermi level the density of states, per eV and atom and averaged over about 0.1 eV, is highest (1.75) at +1.25 eV. Within 1.5 eV of the Fermi level it is lowest (0.56) at the lower end of that range.", "The remaining notes are on the crystal's structure and ground state.", "The magnetic order is undecided, since a rougher run with opposed spins, which are slight within the atomic spheres, ended near or below parallel spins and wasn't followed up.", "A distortion to a lower symmetry shifts atoms by up to 0.07 Å, which is averaged out in the structure that is given."]}, "run_times": {"this_property": ["Our DFT code, r²SCAN single point with density of states, 4 runs (11 atoms, 96 k-points, 525-point k-mesh for the density of states, spin-polarised): 8.5 to 17 min each on 16 vCPUs (AMD EPYC), summing to 52 min.", "Of these, the runs added for the analysis of the shells (methods run: r²SCAN) used 7.0 vCPU-hours.", "Of these, the runs added for the analysis of the Fermi level (methods run: r²SCAN) used 6.9 vCPU-hours.", "A calculation may also rest on runs that weren't added for it."]}}